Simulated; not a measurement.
{"step": "Si(CH3)2(OH)* → Si(CH3)(OH)* + CH3*", "face": "Ru(0001)", "about": "Part of a network of reactions for the thermal atomic layer deposition of Ru on itself. The slab was cut from the crystal at rev-vdW-DF2's lattice (a = 2.711, c = 4.276 Å), and is 6.4 Å thick, with its lowest 50% of atoms held. In rev-vdW-DF2's tests of this slab with Cl, CO and an adatom, a finer k-mesh than the energies' moved an energy of adsorption by up to 0.01 eV (0.5%), a wider cell (where the site was the same) by 0.01 eV (0.6%), and more held layers by 0.07 eV (3.3%), where the percentages are of those energies' mean size.", "method": "Plane-wave PAW DFT in our DFT code. rev-vdW-DF2 made the structures and vibrations, from starts that learned potentials proposed, and r²SCAN+rVV10, optB88-vdW and RPBE are single points on those structures. optB88-vdW is close kin to rev-vdW-DF2, so their agreement shows little, and RPBE has no dispersion, so it binds large fragments too weakly. A star marks what is adsorbed. Each fragment is alone in its cell on a clean face, where a film that grows is crowded and rough. Energies are electronic, with no zero-point energy unless they say so. The slab is Ru64, with its lowest 32 atoms held, in a cell of 1.02 nm² by 25 Å, with a dipole correction. Its k-mesh is 2×2 shifted for structures and 3×3 shifted for energies, which are extrapolated from a Gaussian smearing of 0.2 eV. Each energy had a search for lower electronic states. rev-vdW-DF2's also tested for a magnet, and the other methods have spin only where it found one. Wavenumbers are with the slab held still, so by the reduced mass the stretch of a bond to one of its atoms is too low, by up to about half where that atom is much the lighter. Reactants and products are each at their lowest found, and apart, from runs that aren't among those timed here. Atoms count as bonded within 1.22 times the sum of their covalent radii plus 0.1 Å, and hollows of different stacking aren't told apart.", "search": "The learned potential PET-MAD began 18 scans and 40 guesses with the bonds half made, and refined the lowest, which it also tried at 24 other places. Another learned potential climbed from 32 copies of the lowest tops. DFT tried 1 of the lowest paths, and a lower one may exist. Moves between sites and conformers are taken to be faster than the step. One calculator jumped between all these structures, which is the likely cause of any warning on its trajectory's energy.", "known_errors": ["Against 15 barriers of small molecules on Ru, Rh, Ir and NiAl, derived from measurements (three are those of functionals that match molecular beams, one of them RPBE), the mean absolute error was 0.41 eV (46% of the mean size) in rev-vdW-DF2, 0.50 (55%) in r²SCAN+rVV10, 0.35 (39%) in optB88-vdW and 0.16 (18%) in RPBE. On average rev-vdW-DF2 put the 7 from the gas 0.56 eV (77%) too low, the 5 splittings on the surface 0.29 eV (31%) too low and the 3 recombinations 0.28 eV (22%) too high. In rev-vdW-DF2, 29 differences between them of over 0.2 eV (0.87 on average) were 58% off, and 86% had the right sign. So rev-vdW-DF2 missed our pass mark (0.2 eV and 25%, with differences under 50% off and 85% right in sign). RPBE met it. Trends between faces are barely tested. No measured case had a halogen, a precursor or a large ligand, or was on Mo or a silicide.", "A random 162 steps were searched again on PET-MAD alone, about three times as hard and from another seed. In rev-vdW-DF2 its top was over 0.1 eV lower (about 14% of a typical barrier) in 24, and that much higher in 11. Only 10 of the lower ones were converged saddles that lead to the products, and those were at most 0.5 eV lower.", "As a test of the program alone, VASP made r²SCAN+rVV10 single points on the same structures for 1099 steps of smaller fragments without spin. Its barriers differed from our DFT code's by a mean 0.004 eV (0.6% of their mean size), and by at most 0.03."], "outcome": "The top is a saddle that was converged on DFT's forces, with a negative curvature along its mode. DFT relaxations from its two sides gave the structures before and after it. Those could stop at 0.05 eV/Å, so either may be a shelf and no true minimum.", "top_above_the_reactants_eV": {"rev-vdW-DF2": 0.25, "r²SCAN+rVV10": 0.25, "optB88-vdW": 0.3, "RPBE": 0.33, "range": "0.08 eV, 28% of their mean size (0.05 eV without RPBE)"}, "reaction_energy_eV": {"rev-vdW-DF2": -0.41, "r²SCAN+rVV10": -0.43, "optB88-vdW": -0.29, "RPBE": -0.28, "range": "0.15 eV, 43% of their mean size (0.14 eV without RPBE)", "signs": "agree"}, "rates": {"about": "By transition-state theory, at kT/h over the highest in free energy of the top and the two sides, with no tunnelling, diffusion or count of equivalent paths. Where two fragments meet, a constant is per site, and is to be multiplied by both coverages. The adsorbate's atoms vibrate harmonically on a rigid slab, with imaginary modes and those under 50 cm⁻¹ raised to that, which understates the entropy of what is loosely bound.", "°C": [200, 300, 400], "forward": {"rev-vdW-DF2_zero_point_change_to_the_top_eV": -0.02, "rev-vdW-DF2_prefactor_over_the_top_at_300_°C_per_s": "3.1e+12", "log10_rate_constant_per_s": {"rev-vdW-DF2": [10.0, 10.5, 10.8], "r²SCAN+rVV10": [10.0, 10.5, 10.8], "optB88-vdW": [9.6, 10.1, 10.5], "RPBE": [9.2, 9.8, 10.2], "range": [0.8, 0.7, 0.6], "range_without_RPBE": [0.4, 0.4, 0.3]}}, "backward": {"rev-vdW-DF2_zero_point_change_to_the_top_eV": 0.05, "rev-vdW-DF2_prefactor_over_the_top_at_300_°C_per_s": "3.5e+12", "log10_rate_constant_per_s": {"rev-vdW-DF2": [4.9, 6.3, 7.2], "r²SCAN+rVV10": [4.7, 6.1, 7.1], "optB88-vdW": [5.8, 7.0, 7.8], "RPBE": [5.5, 6.8, 7.6], "range": [1.1, 0.9, 0.7], "range_without_RPBE": [1.1, 0.9, 0.7]}}}, "in_rev-vdW-DF2": {"apart": {"Si(CH3)2(OH)*": "Si to 3 Ru; O to 1 Ru", "CH3*": "C to 3 Ru", "Si(CH3)(OH)*": "Si to 3 Ru; O to 1 Ru"}, "along_the_path": {"before": {"eV_against_the_top_on_the_structures_mesh": -0.26, "parting_C1–Si5_Å": 1.91, "bonded": "Si to 3 Ru; O to 1 Ru"}, "top": {"eV_against_the_top_on_the_structures_mesh": 0.0, "parting_C1–Si5_Å": 2.23, "bonded": "C to 1 Ru; Si to 3 Ru; O to 1 Ru"}, "after": {"eV_against_the_top_on_the_structures_mesh": -0.34, "parting_C1–Si5_Å": 2.92, "bonded": "C to 2 Ru; H to 1 Ru; Si to 3 Ru; O to 1 Ru"}}, "at_the_top": {"bonds_to_the_slab_Å": {"C1–Ru(s)": [2.29], "Si5–Ru(s)": [2.37, 2.41, 2.78], "O10–Ru(s)": [2.27]}, "own_bonds_Å": {"C1–Si5": 2.23, "Si5–C6": 1.88, "Si5–O10": 1.75}, "bader_charge_e": 0.17, "bader_charges_e": {"C1": -0.43, "Si5": 1.92, "C6": -0.71, "O10": -1.32}, "work_function_eV": {"clean": 5.3, "with_it": 4.45}, "d_band_centre_of_the_bonded_atoms_when_clean_eV": -1.46, "largest_move_of_a_slab_atom_Å": 0.15, "wavenumbers_cm-1": "166i 80 109 146 156 167 203 216 240 268 349 378 523 595 628 689 726 750 766 831 1198 1226 1345 1375 1393 1404 2724 2920 2934 3017 3018 3023 3614", "structure_Å": "C1 0.00 0.00 2.33; H2 0.65 0.87 2.06; H3 -0.89 0.41 2.82; H4 0.63 -0.53 3.06; Si5 -0.71 -2.09 1.96; C6 -1.65 -2.15 3.58; H7 -1.98 -3.19 3.75; H8 -2.56 -1.53 3.51; H9 -1.05 -1.82 4.44; O10 0.85 -2.82 2.29; H11 0.81 -3.74 2.61; Ru(s) -0.31 -0.57 0.13; Ru(s) -1.72 -3.02 0.02; Ru(s) 1.08 -2.99 0.03"}}, "run_times": ["a search for a fragment's poses with the learned potential PET-MAD (75 atoms): 398 s on 16 vCPUs (AMD EPYC).", "a search for a step's saddles with the learned potential PET-MAD (75 atoms): 435 s on 16 vCPUs (AMD EPYC).", "rev-vdW-DF2 search for a saddle and its ends in our DFT code, with the learned potential PET-MAD choosing the steps (75 atoms): 1,095 s on 16 vCPUs (Intel Xeon).", "rev-vdW-DF2 relaxation of a slab in our DFT code (64 atoms): 29 s on 16 vCPUs (AMD EPYC).", "rev-vdW-DF2 single point on a slab in our DFT code, with a search for lower electronic states, 3 runs (64 to 75 atoms): 18 to 319 s each on 16 vCPUs (AMD EPYC).", "r²SCAN+rVV10 single point on a slab in our DFT code, with a search for lower electronic states, 2 runs (64 to 75 atoms): 115 to 581 s each on 16 vCPUs (AMD EPYC, Intel Xeon).", "optB88-vdW single point on a slab in our DFT code, with a search for lower electronic states, 2 runs (64 to 75 atoms): 35 to 165 s each on 16 vCPUs (AMD EPYC, Intel Xeon).", "RPBE single point on a slab in our DFT code, with a search for lower electronic states, 2 runs (64 to 75 atoms): 31 to 171 s each on 16 vCPUs (AMD EPYC, Intel Xeon).", "searches for saddles and their ends with a learned potential, and not DFT (75 atoms): 22 s on one shared H100.", "rev-vdW-DF2 force constants of an adsorbate by finite differences in our DFT code, 2 runs (75 atoms): 539 to 2,012 s each on 16 vCPUs (AMD EPYC, Intel Xeon)."]}